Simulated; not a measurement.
{"step": "NH3* → NH2* + H*", "covered_by": "(EtCp)*, 2 in the cell, or 1.2 a nm²", "abbreviations": {"EtCp": "ethylcyclopentadienyl, C7H9"}, "face": "Ir(111)", "about": "Part of a network of reactions for the thermal atomic layer deposition of Ir on itself. The slab was cut from the crystal at rev-vdW-DF2's lattice (a = 3.859 Å), and is 11.1 Å thick, with its lowest 67% of atoms held. In rev-vdW-DF2's tests of this slab with Cl, CO and an adatom, a finer k-mesh than the energies' moved an energy of adsorption by up to 0.02 eV (1.0%), a wider cell (where the site was the same) by 0.05 eV (2.3%), and more held layers by 0.06 eV (2.9%), where the percentages are of those energies' mean size.", "method": "Plane-wave PAW DFT in our DFT code. rev-vdW-DF2 made the structures and vibrations, from starts that learned potentials proposed, and r²SCAN+rVV10, optB88-vdW and RPBE are single points on those structures. optB88-vdW is close kin to rev-vdW-DF2, so their agreement shows little. RPBE has no dispersion, so it binds large fragments too weakly, to the slab and to each other. A star marks what is adsorbed. Energies are electronic, with no zero-point energy unless they say so. PET-MAD ran with D3 dispersion. The slab is Ir150, with its lowest 100 atoms held, in a cell of 1.61 nm² by 27.5 Å, with a dipole correction. Its k-mesh is 2×2 shifted for structures and 3×3 shifted for energies, which are extrapolated from a Gaussian smearing of 0.2 eV. Each energy had a search for lower electronic states. rev-vdW-DF2's also tested for a magnet, and the other methods have spin only where it found one. In a bond or a structure the slab's atoms are marked (s) and the layer's (l), and z is from the slab's highest atom under the layer alone. Atoms count as bonded within 1.22 times the sum of their covalent radii plus 0.1 Å, and hollows of different stacking aren't told apart. Wavenumbers are with the slab held still, so by the reduced mass the stretch of a bond to one of its atoms is too low, by up to about half where that atom is much the lighter. The layer is held still too, so the stretch of a heavy atom's bond to one of its light atoms can be several times too low. The layer's copies are spectators, and whatever the equation names is added to them. Every structure has that same count, which stay whole on the slab but are arranged anew, and its energy is taken against the layer alone, as its own search arranged it, which needn't be the lowest way. What is added can squeeze the spectators into the rest of a small cell, which can cost more than on a wide face at this coverage. Only a metal atom that is added, bare or in a complex, may bond to spectators, and not if one of its ligands is their like. Any other bond to one counts as another species, and so as another step. Whether such a layer would form, or last at a process's temperature, isn't tested here. Each reactant and product is at its lowest found, in a cell of its own with the whole layer.", "the_layer_alone_in_rev-vdW-DF2": {"copies_by_their_bonds": {"C to 1 Ir (×5)": 2}}, "search": "The learned potential PET-MAD began 18 scans and 40 guesses with the bonds half made, tried tops in 64 further arrangements of the spectators, and refined the lowest. DFT tried 3 of its lowest paths, and a lower one may exist. Moves between sites, of the spectators too, are taken to be faster than the step.", "known_errors": ["Against 15 barriers of small molecules on Ru, Rh, Ir and NiAl, derived from measurements (three are those of functionals that match molecular beams, one of them RPBE), the mean absolute error was 0.41 eV (46% of the mean size) in rev-vdW-DF2, 0.50 (55%) in r²SCAN+rVV10, 0.35 (39%) in optB88-vdW and 0.16 (18%) in RPBE. On average rev-vdW-DF2 put the 7 from the gas 0.56 eV (77%) too low, the 5 splittings on the surface 0.29 eV (31%) too low and the 3 recombinations 0.28 eV (22%) too high. In rev-vdW-DF2, 29 differences between them of over 0.2 eV (0.87 on average) were 58% off, and 86% had the right sign. So rev-vdW-DF2 missed our pass mark (0.2 eV and 25%, with differences under 50% off and 85% right in sign). RPBE met it. Trends between faces are barely tested. No measured case had a halogen, a precursor or a large ligand, or was on Mo or a silicide.", "That check is of clean faces. Among spectators only two values were checked, water's binding among O on Ru and CO's barrier to burning among O on Rh (with 0.44 of a layer, against the measured 0.5), and the mean absolute error was 0.18 eV (20% of the mean size) in rev-vdW-DF2, 0.33 (37%) in r²SCAN+rVV10, 0.18 (21%) in optB88-vdW and 0.27 (30%) in RPBE. These are too few for a pass.", "A lower arrangement may exist. A fragment that is no step's reactant has seldom had such a start.", "Of 161 random states and tops on covered faces, a search twice as long from another seed found one lower by over 0.1 eV for 29 (18%), by 1.12 eV at most, and only a higher one for 25. It found one for 1 of the 2 that had none.", "In 14 random cases with no spin in the narrower cells, VASP's r²SCAN+rVV10 gave the saddles' heights over their two ends within 0.008 eV of this program's on average (1.0% of their mean size), and 0.04 eV at worst."], "outcome": "The top is a saddle that was converged on DFT's forces, with a negative curvature along its mode. DFT relaxations from its two sides gave the structures before and after it. Those could stop at 0.05 eV/Å, so either may be a shelf and no true minimum.", "top_above_the_reactants_eV": {"covered": {"rev-vdW-DF2": 1.2, "r²SCAN+rVV10": 1.28, "optB88-vdW": 1.21, "RPBE": 1.26, "range": "0.08 eV, 6% of their mean size (0.08 eV without RPBE)"}, "clean": {"rev-vdW-DF2": 1.32, "r²SCAN+rVV10": 1.41, "optB88-vdW": 1.33, "RPBE": 1.38}}, "top_above_the_free_molecule_eV": {"covered": {"rev-vdW-DF2": 0.16, "r²SCAN+rVV10": 0.09, "optB88-vdW": 0.19, "RPBE": 0.79, "range": "0.70 eV, 228% of their mean size (0.10 eV without RPBE)", "signs": "agree"}, "clean": {"rev-vdW-DF2": 0.01, "r²SCAN+rVV10": -0.07, "optB88-vdW": 0.05, "RPBE": 0.64}}, "top_above_the_products_eV": {"covered": {"rev-vdW-DF2": 0.8, "r²SCAN+rVV10": 0.92, "optB88-vdW": 0.74, "RPBE": 0.73, "range": "0.19 eV, 24% of their mean size (0.18 eV without RPBE)"}, "clean": {"rev-vdW-DF2": 1.02, "r²SCAN+rVV10": 1.16, "optB88-vdW": 1.0, "RPBE": 0.94}}, "reaction_energy_eV": {"covered": {"rev-vdW-DF2": 0.4, "r²SCAN+rVV10": 0.36, "optB88-vdW": 0.47, "RPBE": 0.52, "range": "0.16 eV, 37% of their mean size (0.11 eV without RPBE)", "signs": "agree"}, "clean": {"rev-vdW-DF2": 0.3, "r²SCAN+rVV10": 0.25, "optB88-vdW": 0.33, "RPBE": 0.44}}, "rise_of_the_top_from_the_clean_face_eV": {"rev-vdW-DF2": 0.15, "r²SCAN+rVV10": 0.16, "optB88-vdW": 0.14, "RPBE": 0.15, "range": "0.02 eV, 13% of their mean size (0.02 eV without RPBE)", "signs": "agree"}, "rates": {"about": "By transition-state theory, at kT/h over the highest in free energy of the top and the two sides, with no tunnelling, diffusion or count of equivalent paths. Where two fragments meet, a constant is per site, and is to be multiplied by both coverages. The adsorbate's atoms vibrate harmonically on a rigid slab, with imaginary modes and those under 50 cm⁻¹ raised to that, which understates the entropy of what is loosely bound. They leave out the layer's own vibrations and the entropy of its arrangements.", "°C": [200, 300, 400], "forward": {"rev-vdW-DF2_zero_point_change_to_the_top_eV": -0.23, "rev-vdW-DF2_prefactor_over_the_top_at_300_°C_per_s": "2.0e+12", "log10_rate_constant_per_s": {"rev-vdW-DF2": [1.9, 3.8, 5.1], "r²SCAN+rVV10": [1.1, 3.1, 4.5], "optB88-vdW": [1.9, 3.7, 5.1], "RPBE": [1.3, 3.3, 4.7], "range": [0.8, 0.7, 0.6], "range_without_RPBE": [0.8, 0.7, 0.6]}}, "backward": {"rev-vdW-DF2_zero_point_change_to_the_top_eV": -0.07, "rev-vdW-DF2_prefactor_over_the_top_at_300_°C_per_s": "2.5e+13", "log10_rate_constant_per_s": {"rev-vdW-DF2": [5.5, 7.0, 8.0], "r²SCAN+rVV10": [4.2, 5.9, 7.0], "optB88-vdW": [6.2, 7.5, 8.4], "RPBE": [6.2, 7.5, 8.5], "range": [2.0, 1.6, 1.5], "range_without_RPBE": [2.0, 1.6, 1.4]}}, "from_the_gas": {"about": "Of an ideal gas that is trapped at every collision, and then either leaves or takes this step, on 15 sites a nm². It assumes a free way to where the path begins, which may be a ready hole in the layer, so the real chance may be orders of magnitude lower.", "collisions_per_site_and_s_at_10_Pa": [20000.0, 18000.0, 16000.0], "log10_chance_per_collision_if_the_way_in_is_free": {"rev-vdW-DF2": [-3.7, -3.5, -3.3], "r²SCAN+rVV10": [-2.9, -2.9, -2.8], "optB88-vdW": [-4.0, -3.7, -3.5], "RPBE": [-10.4, -9.0, -8.0], "range": [7.5, 6.1, 5.2], "range_without_RPBE": [1.1, 0.8, 0.7]}}}, "in_rev-vdW-DF2": {"apart": {"NH3*": "N to 1 Ir", "H*": "H to 3 Ir", "NH2*": "N to 2 Ir"}, "along_the_path": {"before": {"eV_against_the_top_on_the_structures_mesh": -1.2, "parting_N1–H3_Å": 1.03, "bonded": "N to 1 Ir"}, "top": {"eV_against_the_top_on_the_structures_mesh": 0.0, "parting_N1–H3_Å": 1.64, "bonded": "N to 1 Ir; H to 1 Ir"}, "after": {"eV_against_the_top_on_the_structures_mesh": -0.92, "parting_N1–H3_Å": 4.04, "bonded": "N to 2 Ir; H to 1 Ir"}}, "at_the_top": {"bonds_to_the_slab_Å": {"N1–Ir(s)": [2.05], "H3–Ir(s)": [1.71]}, "own_bonds_Å": {"N1–H2": 1.02, "N1–H4": 1.02}, "bader_charge_e": -0.12, "bader_charges_e": {"N1": -0.96, "H2": 0.36, "H3": 0.12, "H4": 0.35}, "work_function_eV": {"the_layer_alone": 4.25, "with_it": 4.08}, "wavenumbers_cm-1": "822i 148 264 277 459 592 693 798 1266 1443 3339 3465", "to_the_nearest_spectators_Å": ["H3–H(l) 3.36", "H3–H(l) 3.38"], "structure_Å": "N1 0.00 0.00 1.87; H2 0.88 0.16 2.37; H3 -0.77 1.35 1.36; H4 -0.60 -0.65 2.37; Ir(s) 0.20 -0.36 -0.14; Ir(s) -1.16 2.02 -0.16; H(l) 0.35 4.38 2.31; H(l) -3.92 2.23 2.21"}}, "notes": ["Some of the clean face's values are from a cell of another width."], "doubts": ["The barrier to getting through the layer from the gas has no estimate here, and may be what limits this step."], "run_times": ["a search for a fragment's layers with the learned potential PET-MAD (262 atoms): 4,219 s on 16 vCPUs (AMD EPYC).", "anneals by molecular dynamics, and relaxations with a learned potential, and not DFT (182 atoms): 118 s on one shared H100.", "relaxations with a learned potential, and not DFT (182 atoms): 2 s on one shared H100.", "rev-vdW-DF2 relaxation of a slab in our DFT code, 4 runs (182 atoms): 279 to 618 s each on 16 vCPUs (AMD EPYC).", "a run of our DFT code that needed more memory, 3 runs (182 to 186 atoms): 236 to 380 s each on 16 vCPUs (AMD EPYC, Intel Xeon).", "rev-vdW-DF2 single point on a slab in our DFT code, with a search for lower electronic states, 3 runs (182 to 186 atoms): 706 to 1,834 s each on 32 vCPUs (AMD EPYC, Intel Xeon).", "a search for a fragment's poses with the learned potential PET-MAD (154 atoms): 183 s on 16 vCPUs (AMD EPYC).", "a search for a step's saddles with the learned potential PET-MAD, 2 runs (154 to 186 atoms): 1,480 to 2,668 s each on 16 vCPUs (AMD EPYC, Intel Xeon).", "a search for a fragment's poses among spectators with the learned potential PET-MAD (186 atoms): 364 s on 16 vCPUs (AMD EPYC).", "rev-vdW-DF2 search for a saddle and its ends in our DFT code, with the learned potential PET-MAD choosing the steps (186 atoms): 7,189 s on 16 vCPUs (Intel Xeon).", "r²SCAN+rVV10 single point on a slab in our DFT code, with a search for lower electronic states, 2 runs (182 to 186 atoms): 2,169 to 2,418 s each on 16 vCPUs (Intel Xeon).", "optB88-vdW single point on a slab in our DFT code, with a search for lower electronic states, 2 runs (182 to 186 atoms): 249 to 440 s each on 16 vCPUs (AMD EPYC).", "RPBE single point on a slab in our DFT code, with a search for lower electronic states, 2 runs (182 to 186 atoms): 178 to 694 s each on 16 vCPUs (AMD EPYC, Intel Xeon).", "rev-vdW-DF2 single point on a slab in our DFT code, with a search for lower electronic states (182 atoms): 252 s on 16 vCPUs (Intel Xeon).", "rev-vdW-DF2 force constants of an adsorbate by finite differences in our DFT code (186 atoms): 1,181 s on 16 vCPUs (AMD EPYC)."]}